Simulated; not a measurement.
{"formula": "SrMg5Ir2", "space_group": "Immm", "property": "relaxed structure and formation energy", "method": {"name": "r²SCAN", "program": "our DFT code", "known_error": "On alloys and other crystals with few anions or none in our tests, it missed measured formation enthalpies by 0.05 eV per atom and volumes by 1.5% on average. Its competing phases and elements may have used any of our builds. Put on one zero, their energies agreed within 0.13 meV per atom in nine of ten, but about one magnetic run in fifty ended in another state."}, "notes": ["A learned potential took the relaxation's first steps, and DFT finished it. No distortion of lower symmetry was looked for, except any that an order of spins or orbitals brings, so the crystal may be unstable against one.", "The values with spin–orbit coupling rest on a further run, with no atom moved. All the others leave it out. In our tests on six compounds, our DFT code and VASP differed by 0.01 eV per atom on average in the coupling's effect on the formation energy.", "The hull is built from a list of measured and predicted phases of these elements, in the same method. Most of those were relaxed by a learned potential and then loosely by DFT, which in a few left the potential's cell as it was.", "In our tests the cohesive energies of 22 transition metals missed by 0.4 eV per atom on average, and a compound carries its elements' errors in proportion.", "The states at the Fermi level are averaged over about 0.1 eV.", "A label such as Mg1 counts that element's sites, in the structure's order.", "The formation energy is relative to fcc Sr (ferromagnetic in r²SCAN, unlike the real metal; the moments lower that metal by about 8 meV per Sr atom), hcp Mg and fcc Ir.", "Our list of phases has no other structure of this formula, so none was compared."], "structure": {"cell": {"a": 4.304, "b": 8.054, "c": 10.208}, "sites": [["Sr", "2a", 0, 0, 0], ["Mg", "2d", 0.5, 0, 0.5], ["Mg", "8l", 0, 0.181, 0.3267], ["Ir", "4j", 0.5, 0, 0.2499]], "relaxed_in": "r²SCAN", "before_relaxation": {"source": "a calculated one from the Alexandria database", "space_group": "Immm", "cell": {"a": 4.315, "b": 8.13, "c": 10.267}, "sites": [["Sr", "2a", 0, 0, 0], ["Mg", "2d", 0.5, 0, 0.5], ["Mg", "8l", 0, 0.1819, 0.3281], ["Ir", "4j", 0.5, 0, 0.2487]]}}, "values": {"formation_energy_eV_per_atom": -0.314, "energy_above_hull_meV_per_atom": 23, "cohesive_energy_eV_per_atom": 3.39, "band_gap_eV": 0.0, "states_at_fermi_level_per_eV_per_atom": 0.35, "unenhanced_sommerfeld_coefficient_mJ_per_K2_per_mol_of_atoms": 0.83, "density_g_per_cm3": 5.57, "volume_Å3_per_atom": 22.11, "magnetic_order": "none", "formation_energy_with_spin_orbit_eV_per_atom": -0.293, "band_gap_with_spin_orbit_eV": 0.0, "states_at_fermi_level_with_spin_orbit_per_eV_per_atom": 0.38, "dimensions_of_bonding": 3, "is_polar": false, "nearest_neighbours_Å": {"Mg–Ir": 2.55, "Sr–Ir": 3.34}, "neighbours": {"Sr": "4 Ir at 3.34 Å and 14 Mg (4 at 3.64, 8 at 3.79 and 2 at 4.03 Å)", "Mg1": "2 Ir at 2.55 Å (180° apart), 8 Mg at 3.14 Å and 2 Sr at 4.03 Å", "Mg2": "3 Ir (1 at 2.69 and 2 at 2.71 Å), 5 Mg (2 at 2.88, 1 at 2.92 and 2 at 3.14 Å) and 3 Sr (1 at 3.64 and 2 at 3.79 Å) [1 more Mg at 3.54 Å]", "Ir": "7 Mg (1 at 2.55, 2 at 2.69 and 4 at 2.71 Å) and 2 Sr at 3.34 Å"}, "lowest_mixture_of_other_formulas": [{"formula": "Mg3Ir", "space_group": "P6_3cm", "share_of_atoms": 0.5, "formation_energy_eV_per_atom": -0.35, "structure_is_from": "the Materials Project"}, {"formula": "SrMg2Ir", "space_group": "Cmcm", "share_of_atoms": 0.5, "formation_energy_eV_per_atom": -0.323, "structure_is_from": "OQMD"}], "energy_above_that_mixture_meV_per_atom": 23}, "notes_on_the_results": {"notes": ["No lower state came from starting with parallel or opposed spins."]}, "run_times": {"relaxation_and_ground_state": ["The learned potential PET-MAD, first guess at the structure, which DFT may not use (8 atoms): 20 s on 4 vCPUs (AMD EPYC).", "Our DFT code, r²SCAN single point, 6 runs (8 atoms): from 8 s (192 k-points, light settings) to 19 s (192 k-points, spin-polarised, light settings) on 4 vCPUs (AMD EPYC), summing to 83 s.", "Our DFT code, r²SCAN single point, 4 runs (16 atoms, 96 k-points, spin-polarised, light settings): 8 to 14 s each on 16 vCPUs (AMD EPYC), summing to 43 s.", "Our DFT code, r²SCAN relaxation, 2 runs (8 atoms): 9 s (288 k-points, 5 steps) and 9 s (540 k-points, 4 steps) on 16 vCPUs (AMD EPYC).", "Our DFT code, r²SCAN single point with band energies (8 atoms, 288 k-points, bands at 228 k-points): 12 s on 16 vCPUs (AMD EPYC).", "Our DFT code, r²SCAN single point with density of states (8 atoms, 135 k-points, 1,080-point k-mesh for the density of states): 11 s on 16 vCPUs (AMD EPYC).", "Our DFT code, r²SCAN+SOC single point with density of states (8 atoms, 135 k-points, 1,080-point k-mesh for the density of states): 21 s on 16 vCPUs (AMD EPYC).", "Together these used 35 vCPU-minutes."]}}